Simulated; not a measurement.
{"formula": "YCuAu", "space_group": "Cmcm", "property": "plasma frequency and Fermi velocity", "method": {"name": "r²SCAN", "program": "The DFT code and BoltzTraP2 26.3.1", "known_error": "In our tests on 28 metals, its plasma frequencies missed the measured ones by 13% in the median and were mostly too high, most of all in the magnets Fe and FeSn, at 1.7 and 2.6 times the measured."}, "notes": ["BoltzTraP2 interpolated the bands from 318 irreducible k-points. The sums over the Fermi surface are at 300 K, without spin–orbit coupling. The plasma frequency is Drude's, unscreened. All electrons are taken to have one mean free path λ, which isn't calculated. Correlations that make electrons heavier are left out."], "values": {"plasma_frequency_eV": 4.33, "rms_fermi_velocity_1e5_m_per_s": 5.66, "resistivity_times_mean_free_path_1e-16_ohm_m2": 15.7, "lowest_plasma_frequency_eV": 3.64, "highest_plasma_frequency_eV": 4.99, "resistivity_times_mean_free_path_along_best_axis_1e-16_ohm_m2": 12.2, "resistivity_times_mean_free_path_along_worst_axis_1e-16_ohm_m2": 22.2}, "structure": {"cell": {"a": 3.683, "b": 16.456, "c": 3.889}, "sites": [["Y", "4c", 0, 0.1138, 0.25], ["Cu", "4c", 0, 0.4595, 0.25], ["Au", "4c", 0, 0.2981, 0.25]], "relaxed_in": "r²SCAN", "starting_structure": "a calculated one from the Alexandria database"}, "ground_state": {"method": "r²SCAN", "program": "dft", "energy_above_hull_meV_per_atom": 68, "magnetic_order": "none"}, "notes_on_the_results": {"notes": ["The plasma frequency is 4.99 eV along c, 4.25 along a and 3.64 along b, with a root mean square of 4.33. On their own k-mesh, these sums have 0.44 states per eV and atom at the Fermi level.", "The resistivity times λ is 12.2 × 10⁻¹⁶ Ω m² along c, 15.8 along a and 22.2 along b, with a harmonic mean of 15.7."]}, "run_times": {"this_property": ["r²SCAN single point with band energies (6 atoms, 384 k-points, bands at 125 k-points): 9 s on 4 vCPUs (AMD EPYC).", "r²SCAN single point with band energies, 2 runs (6 atoms, 384 k-points): 7 s (bands at 318 k-points) and 8 s (bands at 320 k-points) on 16 vCPUs (AMD EPYC).", "BoltzTraP2, band interpolation and Boltzmann transport, 2 runs (6 atoms, 5 bands): 7 s (125 irreducible k-points) and 7 s (318 irreducible k-points) on 4 vCPUs (AMD EPYC).", "Together these used 5.5 vCPU-minutes."]}}